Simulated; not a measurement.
{"formula": "Pd2AgBi", "space_group": "Fm-3m", "property": "phonon-limited electrical resistivity", "method": {"name": "An attempt at harmonic phonons and their coupling to the electrons by linear response in PBEsol, with spin–orbit coupling", "program": "dft", "known_error": "In our tests on 16 heavy metals it gave 0.6 to 1.3 times the measured resistivities, and typically 0.85 times."}, "notes": ["The second relaxation has no spin–orbit coupling.", "It's in PBEsol since we don't run r²SCAN's linear response with spin–orbit coupling."], "structure": {"cell": {"a": 6.626}, "sites": [["Pd", "8c", 0.25, 0.25, 0.25], ["Ag", "4a", 0, 0, 0], ["Bi", "4b", 0.5, 0.5, 0.5]], "relaxed_in": "r²SCAN", "starting_structure": "a calculated one from the Materials Project"}, "values": {"resistivity_300K_microohm_cm": null}, "ground_state": {"method": "r²SCAN", "program": "dft", "energy_above_hull_meV_per_atom": 17, "magnetic_order": "none"}, "notes_on_the_results": {"notes": ["No value is given. In PBEsol it has an imaginary harmonic phonon, of 1.9i meV at q = (0.67, 0.67, 0) in the reciprocal axes of the cell that is given, which is small enough to be an error of the meshes or the functional. In that phonon, Pd has 63% of the atoms' mean square displacement, Bi 19% and Ag 18%. Of the mean square motion between Pd and its nearest neighbours (Bi and Ag), 1% is along the bonds and the rest across them. There were 2 runs, in which the phonons' mesh, the k-points and the Fermi surface's mesh stood for supercells of the following widths. At 14, 42 and 102 Å, a calculated phonon was imaginary, at 1.8i meV. At 14, 56 and 102 Å, a calculated phonon was imaginary, at 1.9i meV. For the linear response, the crystal was first relaxed again in PBEsol, where its volume is 2.9% smaller."]}, "run_times": {"this_property": ["PBEsol single point (4 atoms, 5×5×5 k-mesh): 6 s on 4 vCPUs (Intel Xeon).", "PBEsol relaxation, 2 runs (4 atoms): 9 s (8×8×8 k-mesh, 5 steps) and 10 s (14×14×14 k-mesh, 4 steps) on 4 vCPUs (Intel Xeon).", "PBEsol+SOC DFPT electron–phonon coupling with its ground state, Boltzmann resistivity and Eliashberg equations, completed despite an imaginary phonon, 2 runs (4 atoms, 3×3×3 q-mesh, 22×22×22 fine k- and q-mesh): 24 min (9×9×9 k-mesh) and 24 min (12×12×12 k-mesh) on 60 vCPUs (Intel Xeon).", "Together these used 48 vCPU-hours."]}}